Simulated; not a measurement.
{"formula": "Cs2LiScCl6", "space_group": "R-3m", "property": "point defect", "of": {"defect": "O on Cl's site", "site": ["Cl", "18h", 0.1627, 0.8373, 0.0401]}, "method": {"name": "HSE06 supercell at one k-point, with the atoms held where r²SCAN+rVV10 left them after a search in PBEsol, and corrected for its size", "program": "VASP 6.6.1, with our DFT code for the band gap and the permittivities, and pydefect 0.10.1 for the correction"}, "notes": ["Charges from +3 to −1 were calculated, in a supercell of 60 atoms whose images lie 12.5 Å apart. There, at one mean-value k-point, away from Γ, VASP relaxed 20 defect structures with PBEsol, and then, with r²SCAN+rVV10, the best at each charge that the defect held. A relaxation stops, often at its first step in the second functional, once it is predicted to gain under 4 meV more in the first or 8 meV in the second, and that gain is counted. One that runs out of steps may have up to 50 meV left. The size correction (after Kumagai and Oba) uses a static permittivity of 7.4 to 8.5 by axis. Of two sites it is on the one that is lowest at a charge of −1, by 0.37 eV in PBEsol. Its other charges were started only there, and on another site its levels may differ.", "The remaining notes are on the crystal's structure and ground state.", "The gap of a halide in r²SCAN+rVV10 is typically 25 to 35% too narrow, by our tests."], "caution": "Some of these results are doubtful; see the notes after them.", "structure": {"cell": {"a": 7.224, "c": 35.647}, "sites": [["Cs", "6c", 0, 0, 0.1261], ["Cs", "6c", 0, 0, 0.2893], ["Li", "6c", 0, 0, 0.4109], ["Sc", "3a", 0, 0, 0], ["Sc", "3b", 0, 0, 0.5], ["Cl", "18h", 0.1588, 0.8412, 0.4583], ["Cl", "18h", 0.1627, 0.8373, 0.0401]], "relaxed_in": "r²SCAN+rVV10", "starting_structure": "a measured one from the Crystallography Open Database"}, "values": {"host_band_gap_eV": 5.41, "stable_charges": [1, -1], "further_charges_may_be_stable": true, "transition_levels": [{"charges": "+1/-1", "above_valence_band_eV": 1.69, "below_conduction_band_eV": 3.73}]}, "ground_state": {"method": "r²SCAN+rVV10", "program": "our DFT code", "energy_above_hull_meV_per_atom": 0, "magnetic_order": "none"}, "notes_on_the_results": {"notes": ["VASP then ran HSE06 on four of the defect's structures and on the perfect cell, with the atoms held. Those are the states that were stable in r²SCAN or might become so, and the hybrid hasn't tested any other charge. The valence-band top is the perfect cell's highest level, moved by r²SCAN's step from its k-point to the true top, and the gap of 5.4 eV is HSE06's by our DFT code.", "As the Fermi level rises through the gap, the defect's charge goes from +1 to −1. (+1/−1) lies 1.69 eV above the valence-band top and 3.73 eV below the conduction-band bottom. It takes more than one electron at once, but there the charge 0 lies 0.03 eV higher, so near that a negative U isn't shown.", "Counting from the valence-band top, the study from r²SCAN+rVV10's energies, in the same gap, has (+1/0) at 1.48 eV; (0/−1) at 1.58 eV.", "At a charge of −1, it has 1 Li at 1.81 Å and 1 Sc at 1.81 Å, where Cl had 1 Sc at 2.49 Å and 1 Li at 2.52 Å, and one Li atom has moved 0.9 Å towards the defect's site. At a charge of +1, it has 1 Cl at 1.70 Å and 1 Sc at 2.04 Å, where Cl had 1 Sc at 2.49 Å and 1 Li at 2.52 Å (of which 1 Li is now 4.40 Å away), and lies 2.1 Å off the site.", "At a charge of +2, HSE06 leaves a force of 1.4 eV/Å, net of any in the perfect cell, on an atom of a localised state that misses being stable by 0.26 eV, so that state might gain up to some tenths of an eV by relaxing.", "At a charge of +1 it has moved so far that it is really an interstitial beside a vacancy. Only the nearest neighbours are listed, so longer bonds may be left out.", "HSE06 often makes so wide a gap too narrow, by a few tenths of an eV or, in the widest, by over 2 eV, so levels may lie further from one edge or both than is given, and one just inside the true gap may be missed."], "on_the_method": {"known_error": "Only two deep acceptors' levels were checked, which were 0.06 and 0.13 eV deeper than measured."}}, "run_times": {"this_property": ["Our DFT code, r²SCAN single point, 2 runs (20 atoms): 8 s (25 k-points) and 22 s (108 k-points) on 4 vCPUs (AMD EPYC).", "Our DFT code, r²SCAN single point with band energies (20 atoms, 25 k-points, bands at 26 k-points): 11 s on 16 vCPUs (AMD EPYC).", "Our DFT code, r²SCAN single point with band energies (20 atoms, 25 k-points, bands at 3 k-points): 10 s on 4 vCPUs (AMD EPYC).", "Our DFT code, HSE06 single point (20 atoms, 16 k-points): 31 s on 16 vCPUs (AMD EPYC).", "Our DFT code, r²SCAN single point with band energies (20 atoms, 32 k-points, bands at 4 k-points): 24 s on 4 vCPUs (Intel Xeon).", "Our DFT code, r²SCAN DFPT Γ-point phonons, permittivity and Born charges with their ground state (20 atoms, 25 k-points, further k-points of its own for the field's response): 31 s on 16 vCPUs (AMD EPYC).", "pydefect, finite-size charge corrections, 24 runs: 2 to 3 s each on 4 vCPUs (AMD EPYC), summing to 58 s.", "Its runs, timed or not, include those on the perfect crystal, and the semilocal search for the defect's structures."]}}